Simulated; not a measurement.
{"material": "amorphous SiO₂/largely crystalline HfO₂ with an oxide layer of 75% Ge and 25% Pm", "family": "dipole layers between amorphous silica and largely crystalline hafnia", "design": {"dopant": "Ge", "codopant": "Pm", "share": 25}, "added_cations_1e14_per_cm2": {"Ge": 5.44, "Pm": 1.81}, "method": "Learned potentials made this structure. NEP89 quenched the two films, and PET-MAD relaxed them, and then, with every mass set to 25 u, melted the middle of the stack at 5000 K, held it at 3200 K for 4.5 ps, cooled it to 1400 K in 9 ps and then to 100 K, and relaxed it. r²SCAN in our DFT code at 500 eV (PAW, Γ point, dipole correction) then relaxed it for up to 12 steps, towards 0.12 eV/Å. Atoms tagged 0 stayed where the potentials put them, and those tagged 2 moved as one body. The undoped stacks' and crystalline oxides' values were calculated beforehand in our DFT code, with the same PAW files. A threshold shift is the vacuum step of a blank, which is the same stack with a layer of HfO₂, less this stack's. The learned potential is poor for open 4f shells, so it melted La in place of Pm, and only the DFT relaxation tells the two apart. There Pm is trivalent, with its 4f electrons held in the core, so their levels are left out of the gap.", "check_against_measurements": "This method missed its check: for six elements, differences between mean shifts were 0.32 V off, where 0.25 was allowed and predicting no change gives 0.44. That supports a large change's direction, and not its size. The other quantities are unchecked. No measured shift was compared for Ge. No measured shift was compared for Pm.", "limits": "There is no silicon channel, gate metal or fixed charge, and the layer was put at the interface by hand. The potentials have no explicit long-range electrostatics. PET-MAD's energies favour large dipoles more than r²SCAN's do, so it probably exaggerates differences between layers. The slab's free faces can set its gap. The melt's height is fixed by an assumed volume for each oxide, which the added thickness mostly repeats.", "note": "This is one small glass. Its step scatters from glass to glass by 0.6 to 1.2 V, depending on the layer, so only the mean of many is a prediction. A state's shares are as our DFT code divides it among the atoms, and another division would give other shares.", "caution": "Some of these results are doubtful; see the notes after them.", "zero_of_the_shifts": "The blank only adds HfO₂ to HfO₂, which should shift nothing, yet its vacuum step lies 0.26 ± 0.05 V from that of the stack with no layer, for an unknown cause. So the zero of these shifts is unsure by about that much, and those from the blank were mostly more negative than the measured ones. This layer's mean shift is negative from the blank and positive from the stack with no layer, so the calculation doesn't show which way it moves a threshold.", "threshold_shift_of_all_cells_V": {"mean": -0.128, "standard_error": 0.075, "cells": 126, "mean_from_the_stack_with_no_layer": 0.147}, "r2SCAN": {"vacuum_step_hafnia_less_silica_eV": -0.672, "slab_gap_eV": 3.553, "highest_filled_state_shares": {"O": 0.95, "Si": 0.0, "Hf": 0.05, "Ge": 0.0, "Pm": 0.0}, "lowest_empty_state_shares": {"O": 0.58, "Si": 0.05, "Hf": 0.03, "Ge": 0.3, "Pm": 0.03}, "threshold_shift_V": -0.887, "largest_force_left_eV_per_angstrom": 0.084, "dopants": {"Ge": {"effective_coordination_number": 3.97, "oxygen_bond_angstrom": 1.757, "share_of_its_oxygens_on_Si": 0.33, "share_of_its_oxygens_on_Hf": 0.52}, "Pm": {"effective_coordination_number": 5.87, "oxygen_bond_angstrom": 2.383, "share_of_its_oxygens_on_Si": 0.23, "share_of_its_oxygens_on_Hf": 0.92}}, "Si_O_Si_bridges": 43, "oxygens_on_one_Si": 10, "O_O_bonds": 0}, "structure_from_the_learned_potentials": {"cell_angstrom": [10.5, 10.5, 29.0], "elements": "O O Si O O O O Si Si O O Si O O O Si O O Si Si Si O O Si O O O Si O O Si Si O O O O O Si Si O O O Si Si O O Si O O Si O O O O O O O O O Si O Si Si O O O O Si Si O O Si O Hf O Hf O Hf Hf O O Hf Hf O O O O Hf O O O O O O O Hf O Hf O Hf O Hf O O Hf O O Hf O O O Hf O Hf O O O O O Hf O O O Hf O O O O Hf Hf O Hf Hf Hf O O O Hf O O O O O Hf O O Ge Pm Ge O O O Ge Pm Ge O O O O Ge O O Ge O O O O", "tags": "01110100010100111001001000001100110001001010111011101010000110101111011111221112112122221122211211111212211122222222111112111212122112122221122211111111111111111111111", "positions_angstrom": [[2.293, 9.936, 7.128], [7.883, 0.618, 9.983], [6.542, 7.586, 11.282], [8.035, 3.838, 15.347], [10.026, 10.475, 7.333], [7.379, 4.875, 12.969], [7.614, 9.796, 6.025], [3.198, 8.731, 6.534], [0.568, 2.601, 8.601], [3.324, 2.434, 13.375], [9.346, 1.275, 5.236], [4.834, 9.877, 11.168], [1.461, 1.271, 8.609], [9.196, 4.045, 5.368], [2.62, 5.905, 10.321], [6.597, 5.9, 9.694], [7.728, 6.955, 10.333], [6.15, 9.936, 8.18], [1.002, 10.329, 8.028], [6.958, 3.836, 11.784], [3.392, 6.002, 7.41], [3.493, 7.612, 7.687], [6.944, 4.414, 10.248], [0.441, 7.893, 5.734], [5.853, 1.203, 6.218], [0.282, 7.858, 7.375], [1.754, 5.787, 7.477], [6.083, 5.442, 6.676], [1.064, 5.804, 12.423], [5.252, 0.774, 10.53], [0.398, 6.431, 8.186], [9.341, 2.633, 6.157], [7.446, 6.506, 15.074], [3.439, 3.495, 10.867], [2.081, 8.043, 5.462], [0.166, 2.857, 7.059], [4.703, 9.292, 6.052], [2.881, 4.432, 9.684], [6.062, 10.117, 6.564], [10.09, 9.16, 5.152], [5.694, 4.624, 15.298], [6.029, 2.026, 8.679], [7.156, 4.977, 14.597], [9.2, 10.286, 5.928], [0.994, 9.44, 9.39], [1.469, 3.796, 9.194], [1.94, 9.415, 10.687], [9.614, 5.577, 7.59], [1.774, 0.191, 11.682], [3.943, 3.587, 12.42], [9.875, 2.322, 9.735], [6.267, 6.156, 8.119], [6.685, 7.799, 12.875], [4.55, 5.86, 6.209], [3.519, 9.324, 10.421], [10.116, 6.56, 5.222], [7.469, 5.895, 5.902], [5.995, 3.833, 6.68], [8.076, 2.392, 7.137], [6.372, 0.602, 9.354], [6.114, 9.008, 10.683], [9.087, 5.544, 6.013], [8.898, 1.58, 10.811], [3.85, 4.76, 8.38], [1.49, 8.081, 11.461], [6.807, 8.354, 17.221], [5.442, 6.469, 10.749], [1.309, 6.554, 11.0], [6.465, 2.39, 7.162], [8.053, 2.635, 11.736], [0.23, 6.491, 9.783], [2.221, 5.825, 13.597], [6.239, 4.441, 20.209], [6.387, 3.529, 17.102], [4.627, 0.465, 21.838], [8.119, 1.727, 23.417], [1.137, 10.273, 18.322], [1.206, 5.56, 19.561], [3.256, 3.217, 18.142], [6.365, 2.878, 23.846], [7.946, 3.463, 18.422], [6.029, 10.284, 16.598], [9.865, 4.312, 22.315], [10.056, 1.506, 19.951], [4.626, 5.715, 21.833], [9.872, 0.436, 23.791], [1.115, 0.47, 21.834], [4.621, 6.974, 23.414], [2.874, 2.45, 16.267], [9.482, 8.904, 16.759], [9.874, 8.128, 23.844], [8.122, 8.443, 22.031], [4.623, 8.442, 22.026], [6.645, 1.714, 16.125], [3.548, 5.06, 13.024], [4.619, 1.727, 23.417], [5.141, 2.261, 18.186], [4.83, 5.833, 19.74], [2.218, 8.381, 16.457], [7.403, 8.717, 19.181], [1.332, 2.837, 18.805], [1.116, 1.728, 23.416], [1.4, 7.428, 19.272], [1.116, 3.194, 22.024], [1.118, 6.978, 23.411], [2.974, 9.871, 20.123], [4.663, 4.714, 17.902], [9.8, 2.721, 18.476], [6.375, 0.437, 23.789], [4.618, 3.189, 22.022], [2.868, 5.685, 23.776], [9.871, 9.564, 22.318], [8.114, 5.72, 21.834], [2.867, 4.308, 22.312], [8.116, 3.193, 22.026], [1.11, 5.718, 21.831], [7.175, 10.161, 14.661], [2.974, 4.74, 20.084], [6.82, 0.119, 18.352], [8.541, 7.088, 16.723], [6.043, 9.582, 20.33], [2.869, 8.125, 23.842], [3.34, 1.904, 19.763], [4.905, 0.558, 19.469], [9.889, 4.609, 19.902], [6.369, 5.685, 23.79], [9.24, 9.505, 19.577], [6.369, 8.127, 23.848], [2.673, 8.713, 18.399], [6.374, 9.56, 22.32], [8.127, 0.47, 21.836], [1.499, 1.057, 19.891], [7.915, 5.386, 19.478], [6.367, 4.312, 22.317], [9.399, 1.049, 17.317], [9.866, 2.879, 23.844], [2.869, 0.436, 23.784], [8.12, 6.975, 23.418], [2.868, 2.876, 23.842], [6.508, 6.965, 19.882], [5.085, 8.753, 15.246], [1.121, 8.444, 22.02], [9.865, 5.686, 23.786], [2.872, 9.56, 22.317], [8.81, 7.046, 18.75], [10.425, 3.283, 16.497], [0.583, 0.298, 12.929], [5.067, 6.691, 16.373], [6.03, 9.14, 13.829], [2.945, 10.477, 14.764], [1.866, 5.02, 17.644], [9.612, 0.702, 12.047], [0.758, 4.788, 16.273], [8.757, 1.702, 15.131], [9.901, 10.002, 18.031], [4.11, 7.299, 18.524], [2.642, 7.355, 14.042], [0.578, 9.363, 13.968], [4.816, 9.885, 12.774], [2.101, 8.899, 14.821], [1.726, 4.899, 14.823], [4.29, 10.093, 17.781], [2.533, 1.699, 14.748], [10.167, 6.105, 16.299], [7.084, 5.6, 17.531], [0.809, 1.613, 14.114], [5.528, 3.313, 12.304]]}, "structure_after_r2SCAN": {"cell_angstrom": [10.5, 10.5, 29.0], "elements": "O O Si O O O O Si Si O O Si O O O Si O O Si Si Si O O Si O O O Si O O Si Si O O O O O Si Si O O O Si Si O O Si O O Si O O O O O O O O O Si O Si Si O O O O Si Si O O Si O Hf O Hf O Hf Hf O O Hf Hf O O O O Hf O O O O O O O Hf O Hf O Hf O Hf O O Hf O O Hf O O O Hf O Hf O O O O O Hf O O O Hf O O O O Hf Hf O Hf Hf Hf O O O Hf O O O O O Hf O O Ge Pm Ge O O O Ge Pm Ge O O O O Ge O O Ge O O O O", "tags": "01110100010100111001001000001100110001001010111011101010000110101111011111221112112122221122211211111212211122222222111112111212122112122221122211111111111111111111111", "positions_angstrom": [[2.293, 9.936, 7.128], [7.889, 0.594, 9.92], [6.608, 7.542, 11.201], [7.868, 3.705, 15.095], [10.026, 10.475, 7.333], [7.226, 4.868, 12.795], [7.614, 9.796, 6.025], [3.198, 8.731, 6.534], [0.568, 2.601, 8.601], [3.254, 2.253, 13.247], [9.346, 1.275, 5.236], [4.842, 9.784, 11.081], [1.461, 1.271, 8.609], [9.196, 4.045, 5.368], [2.638, 5.87, 10.304], [6.601, 5.83, 9.67], [7.766, 6.863, 10.257], [6.15, 9.936, 8.18], [1.002, 10.329, 8.028], [6.887, 3.742, 11.682], [3.392, 6.002, 7.41], [3.493, 7.612, 7.687], [6.886, 4.311, 10.143], [0.441, 7.893, 5.734], [5.853, 1.203, 6.218], [0.282, 7.858, 7.375], [1.754, 5.787, 7.477], [6.083, 5.442, 6.676], [1.022, 5.7, 12.34], [5.264, 0.716, 10.519], [0.398, 6.431, 8.186], [9.341, 2.633, 6.157], [7.245, 6.4, 14.928], [3.418, 3.385, 10.777], [2.081, 8.043, 5.462], [0.166, 2.857, 7.059], [4.703, 9.292, 6.052], [2.875, 4.399, 9.664], [6.062, 10.117, 6.564], [10.09, 9.16, 5.152], [5.524, 4.519, 15.101], [6.029, 2.026, 8.679], [6.989, 4.875, 14.42], [9.2, 10.286, 5.928], [0.979, 9.412, 9.361], [1.444, 3.814, 9.173], [1.952, 9.369, 10.638], [9.614, 5.577, 7.59], [1.741, 0.136, 11.627], [3.904, 3.418, 12.339], [9.873, 2.31, 9.724], [6.267, 6.156, 8.119], [6.852, 7.8, 12.76], [4.55, 5.86, 6.209], [3.517, 9.302, 10.308], [10.116, 6.56, 5.222], [7.469, 5.895, 5.902], [5.995, 3.833, 6.68], [8.076, 2.392, 7.137], [6.371, 0.597, 9.338], [6.122, 8.93, 10.567], [9.087, 5.544, 6.013], [8.887, 1.544, 10.769], [3.85, 4.76, 8.38], [1.543, 8.03, 11.421], [6.727, 8.191, 17.063], [5.48, 6.419, 10.736], [1.319, 6.508, 10.976], [6.465, 2.39, 7.162], [8.035, 2.59, 11.693], [0.233, 6.479, 9.771], [2.185, 5.644, 13.504], [6.042, 4.237, 19.944], [6.194, 3.382, 16.899], [4.435, 0.237, 21.578], [7.927, 1.499, 23.157], [0.998, 10.081, 18.062], [1.01, 5.404, 19.352], [3.085, 3.054, 17.978], [6.173, 2.65, 23.586], [7.784, 3.29, 18.173], [5.932, 10.164, 16.457], [9.673, 4.084, 22.055], [9.872, 1.262, 19.684], [4.434, 5.486, 21.573], [9.68, 0.208, 23.532], [0.924, 0.242, 21.574], [4.429, 6.746, 23.154], [2.753, 2.272, 16.112], [9.404, 8.682, 16.538], [9.683, 7.899, 23.584], [7.93, 8.215, 21.771], [4.432, 8.213, 21.766], [6.509, 1.589, 15.951], [3.509, 4.891, 12.922], [4.428, 1.499, 23.157], [4.968, 2.094, 17.988], [4.655, 5.657, 19.496], [2.054, 8.192, 16.268], [7.272, 8.514, 19.01], [1.153, 2.584, 18.536], [0.925, 1.499, 23.156], [1.317, 7.251, 19.083], [0.924, 2.966, 21.765], [0.926, 6.75, 23.151], [2.806, 9.686, 19.882], [4.476, 4.569, 17.658], [9.63, 2.517, 18.25], [6.184, 0.208, 23.529], [4.427, 2.96, 21.762], [2.677, 5.457, 23.517], [9.68, 9.336, 22.058], [7.923, 5.492, 21.574], [2.676, 4.08, 22.052], [7.925, 2.965, 21.767], [0.919, 5.49, 21.571], [7.16, 10.079, 14.553], [2.784, 4.541, 19.821], [6.71, -0.039, 18.202], [8.446, 6.915, 16.526], [5.834, 9.342, 20.081], [2.677, 7.897, 23.583], [3.163, 1.723, 19.577], [4.734, 0.384, 19.281], [9.719, 4.368, 19.681], [6.178, 5.457, 23.53], [9.129, 9.279, 19.344], [6.177, 7.898, 23.588], [2.559, 8.526, 18.164], [6.183, 9.332, 22.06], [7.935, 0.241, 21.576], [1.327, 0.846, 19.643], [7.751, 5.169, 19.26], [6.176, 4.084, 22.057], [9.234, 0.844, 17.058], [9.675, 2.65, 23.584], [2.677, 0.207, 23.525], [7.929, 6.746, 23.158], [2.676, 2.648, 23.582], [6.367, 6.754, 19.651], [5.06, 8.594, 15.1], [0.93, 8.216, 21.76], [9.674, 5.458, 23.527], [2.68, 9.332, 22.058], [8.724, 6.796, 18.541], [10.225, 3.079, 16.252], [0.504, 0.148, 12.836], [5.083, 6.559, 16.236], [6.048, 9.024, 13.732], [2.846, 10.294, 14.581], [1.604, 4.826, 17.454], [9.544, 0.612, 11.977], [0.573, 4.576, 16.036], [8.594, 1.611, 14.976], [9.765, 9.814, 17.79], [4.019, 7.144, 18.261], [2.623, 7.167, 13.93], [0.486, 9.161, 13.785], [4.805, 9.718, 12.678], [2.01, 8.713, 14.641], [1.661, 4.668, 14.671], [4.164, 9.933, 17.573], [2.428, 1.518, 14.607], [9.983, 5.89, 15.917], [6.917, 5.44, 17.323], [0.693, 1.446, 14.031], [5.491, 3.138, 12.212]]}, "notes_on_the_results": {"known_limit": "Where our DFT code holds a lanthanide's 4f shell in the core, it uses pslibrary's PAW files with an added f projector. That projector was set by agreement with VASP, so a repeat in VASP isn't wholly independent. "}, "run_times": ["melt and quench of 2 cells with the learned potential PET-MAD, 64 runs (167 atoms): 2,065 to 4,726 s each on 4 vCPUs (AMD EPYC, Intel Xeon).", "r²SCAN relaxation in our DFT code, 127 runs (167 atoms): 105 to 1,175 s each on 16 vCPUs (AMD EPYC, Intel Xeon).", "HSE06 single point in our DFT code, 4 runs (167 atoms): 451 to 855 s each on 16 vCPUs (AMD EPYC)."]}